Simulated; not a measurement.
{"formula": "Sc6Ni2In", "space_group": "Immm", "property": "plasma frequency and Fermi velocity", "method": {"name": "r²SCAN", "program": "The DFT code and BoltzTraP2 26.3.1", "known_error": "In our tests on 28 metals, its plasma frequencies missed the measured ones by 13% in the median and were mostly too high, most of all in the magnets Fe and FeSn, at 1.7 and 2.6 times the measured."}, "notes": ["BoltzTraP2 interpolated the bands from 1728 irreducible k-points. The sums over the Fermi surface are at 300 K, without spin–orbit coupling. The plasma frequency is Drude's, unscreened. All electrons are taken to have one mean free path λ, which isn't calculated. Correlations that make electrons heavier are left out."], "values": {"plasma_frequency_eV": 1.44, "rms_fermi_velocity_1e5_m_per_s": 1.27, "resistivity_times_mean_free_path_1e-16_ohm_m2": 33.7, "lowest_plasma_frequency_eV": 1.28, "highest_plasma_frequency_eV": 1.56, "resistivity_times_mean_free_path_along_best_axis_1e-16_ohm_m2": 29.4, "resistivity_times_mean_free_path_along_worst_axis_1e-16_ohm_m2": 38.8}, "structure": {"cell": {"a": 8.82, "b": 8.947, "c": 9.347}, "sites": [["Sc", "8l", 0, 0.2862, 0.2324], ["Sc", "8m", 0.2018, 0, 0.1764], ["Sc", "8n", 0.2912, 0.3129, 0], ["Ni", "4g", 0, 0.1436, 0], ["Ni", "4i", 0, 0, 0.3719], ["In", "2b", 0, 0.5, 0.5], ["In", "2d", 0.5, 0, 0.5]], "relaxed_in": "r²SCAN", "starting_structure": "a calculated one from the Alexandria database"}, "ground_state": {"method": "r²SCAN", "program": "dft", "energy_above_hull_meV_per_atom": 3, "magnetic_order": "none"}, "notes_on_the_results": {"notes": ["The plasma frequency is 1.56 eV along a, 1.47 along b and 1.28 along c, with a root mean square of 1.44. On their own k-mesh, these sums have 1.01 states per eV and atom at the Fermi level.", "The resistivity times λ is 29.4 × 10⁻¹⁶ Ω m² along a, 34.2 along b and 38.8 along c, with a harmonic mean of 33.7."]}, "run_times": {"this_property": ["r²SCAN single point with band energies, 10 runs (18 atoms, 5×5×5 k-mesh): from 15 s (bands at 38 k-points) to 80 s (bands at 677 k-points) on 16 vCPUs (AMD EPYC), summing to 7.6 min.", "BoltzTraP2, band interpolation and Boltzmann transport, 5 runs (18 atoms, 9 bands): from 4 s (38 irreducible k-points) to 21 s (1,728 irreducible k-points) on 4 vCPUs (AMD EPYC), summing to 39 s.", "Together these used 2.1 vCPU-hours."]}}